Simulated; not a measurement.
{"formula": "Zr4GaN2", "space_group": "Cmcm", "property": "orbital make-up of the electronic states", "method": {"name": "r²SCAN, with Löwdin's projections of the states", "program": "our DFT code", "known_error": "In our tests on 61 crystals, our DFT code and VASP agreed within 0.05 eV on a centre and 1 point on a share nine times in ten, but another choice of orbitals often changes a share by 10 to 60% of itself, and typically moves a centre by 0.1 eV, or by 0.3 for an early metal's d and 0.7 for a metal's p."}, "notes": ["Our DFT code projects the states on free atoms' orbitals, made orthogonal by Löwdin's method, and our own script averages over energy, so counts and shares are approximate.", "A shell's centre is the mean energy of the middle 80% of its filled states, over all its element's atoms, and its marks are the means around their 10% and 90% points. Its count includes its share of the bonds, so a formally empty shell has one too.", "What a shell has below the lowest energy that is counted, as in the 2s bands of N, O and F, is left out, so its count can be short.", "Energies are from the Fermi level, and states are counted down to −12 eV, or −17 for Ga 4s. A shell may have gaps between its marks, so its centre is a mean and needn't be a level. Weight in a distant band can pull a mark far out, and the centre too.", "Densities of states are of both spins, and are converged to about 5%, except beside narrow peaks and in dips. Those at the Fermi level are averaged over about 0.1 eV, so beside a steep edge they take in its tail.", "The rest of the states lies in shells that aren't named, such as most elements' outer s, or in no orbital, as between the atoms. Most metals' empty p shells aren't projected on, so their neighbours' counts and shares take in part of that weight."], "values": {"filled_shells": {"Zr 4d": {"electrons_per_atom": 2.8, "centre_eV": -2.63, "lower_mark_eV": -5.8, "upper_mark_eV": -0.5}, "Ga 4s": {"electrons_per_atom": 1.1, "centre_eV": -6.95, "lower_mark_eV": -7.9, "upper_mark_eV": -4.5}, "Ga 4p": {"electrons_per_atom": 2.4, "centre_eV": -2.35, "lower_mark_eV": -4.4, "upper_mark_eV": -1.2}, "N 2p": {"electrons_per_atom": 4.1, "centre_eV": -4.93, "lower_mark_eV": -5.9, "upper_mark_eV": -3.8}}, "states_at_the_fermi_level_per_eV_per_atom": 0.34, "mean_states_per_eV_per_atom_in_ranges_from_the_fermi_level": {"−1.5 to 0 eV": 0.46, "−0.3 to 0 eV": 0.32, "0 to 0.3 eV": 0.38, "0 to 1.5 eV": 0.46}, "shares_at_the_fermi_level_percent": {"Zr 4d": 85, "Ga 4p": 7, "N 2p": 5, "the rest": 4}, "states_at_the_fermi_level_per_eV_per_atom_of_its_element": {"Zr 4d": 0.5, "Ga 4s": 0.006, "Ga 4p": 0.16, "N 2p": 0.054}}, "structure": {"cell": {"a": 3.389, "b": 11.165, "c": 11.583}, "sites": [["Zr", "4a", 0, 0, 0], ["Zr", "4c", 0, 0.4218, 0.25], ["Zr", "8f", 0, 0.2618, 0.6054], ["Ga", "4c", 0, 0.11, 0.25], ["N", "8f", 0, 0.3671, 0.062]], "relaxed_in": "r²SCAN", "starting_structure": "a calculated one from the Alexandria database"}, "ground_state": {"method": "r²SCAN", "program": "our DFT code", "energy_above_hull_meV_per_atom": 35, "magnetic_order": "none"}, "notes_on_the_results": {"notes": ["Within 1.5 eV of the Fermi level the density of states, per eV and atom and averaged over about 0.1 eV, is highest (0.69) at −0.90 eV. It stays above half of that from −2.98 to −0.43 eV. Within 1.5 eV of the Fermi level it is lowest (0.31) at −0.30 eV."]}, "run_times": {"this_property": ["Our DFT code, r²SCAN single point with density of states (14 atoms, 363 k-points, 2,400-point k-mesh for the density of states): 44 s on 16 vCPUs (AMD EPYC)."]}}